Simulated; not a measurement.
{"formula": "Ba2MgMoO6", "space_group": "Fm-3m", "property": "infrared spectrum", "method": {"name": "r²SCAN, from the harmonic vibrations at Γ and the Born charges", "program": "dft", "known_error": "In our tests of r²SCAN on 200 measured infrared and Raman lines of 41 crystals, half of the frequencies were within 1.6% and nine in ten within 7%, soft ones worst, but no intensity was compared with a measurement."}, "notes": ["By symmetry, the optical modes are A1g + Eg + 2T2g, seen in Raman spectra alone; 4T1u, seen in infrared spectra alone; and T1g + T2u, seen in neither.", "The lines are at their harmonic, transverse frequencies. Stability away from Γ wasn't calculated. Intensities are areas, averaged over directions and for a mole of the formula as it's written. A relative one has the largest as 100, and is null where symmetry forbids the line. Only the main shares of the kinetic energy are given. A line with no motion named may still stretch bonds.", "The remaining notes are on the crystal's structure and ground state.", "The gap in r²SCAN is typically 20 to 30% too narrow, by our tests."], "values": {"infrared_active_lines": 4, "strongest_line_cm-1": 285, "its_intensity_km_per_mol": 5612, "total_intensity_km_per_mol": 10635, "highest_polar_longitudinal_frequency_cm-1": 703, "lines": [{"frequency_cm-1": 122, "symmetry": "T2g", "relative_intensity": null, "raman_active": true, "kinetic_energy": "Ba 100%"}, {"frequency_cm-1": 145, "symmetry": "T1g", "relative_intensity": null, "raman_active": false, "kinetic_energy": "O 100%"}, {"frequency_cm-1": 148, "symmetry": "T1u", "relative_intensity": 23, "raman_active": false, "kinetic_energy": "Ba 43%, O 32%, Mo 22%"}, {"frequency_cm-1": 266, "symmetry": "T2u", "relative_intensity": null, "raman_active": false, "kinetic_energy": "O 100%"}, {"frequency_cm-1": 285, "symmetry": "T1u", "relative_intensity": 100, "raman_active": false, "kinetic_energy": "Mg 66%, O 28%"}, {"frequency_cm-1": 360, "symmetry": "T1u", "relative_intensity": 20, "raman_active": false, "kinetic_energy": "Mo 46%, O 28%, Mg 25%"}, {"frequency_cm-1": 438, "symmetry": "T2g", "relative_intensity": null, "raman_active": true, "kinetic_energy": "O 100%"}, {"frequency_cm-1": 511, "symmetry": "Eg", "relative_intensity": null, "raman_active": true, "kinetic_energy": "O 100%", "motion": "stretches Mo–O"}, {"frequency_cm-1": 578, "symmetry": "T1u", "relative_intensity": 47, "raman_active": false, "kinetic_energy": "O 93%", "motion": "stretches Mo–O"}, {"frequency_cm-1": 779, "symmetry": "A1g", "relative_intensity": null, "raman_active": true, "kinetic_energy": "O 100%", "motion": "stretches Mo–O"}]}, "structure": {"cell": {"a": 8.098}, "sites": [["Ba", "8c", 0.25, 0.25, 0.25], ["Mg", "4a", 0, 0, 0], ["Mo", "4b", 0.5, 0.5, 0.5], ["O", "24e", 0.2618, 0, 0]], "relaxed_in": "r²SCAN", "starting_structure": "a calculated one from the Materials Cloud three-dimensional crystals database, as copied in the data set Massive Atomic Diversity"}, "ground_state": {"method": "r²SCAN", "program": "dft", "energy_above_hull_meV_per_atom": 0, "magnetic_order": "none"}, "notes_on_the_results": {"notes": ["The Born charges, as means over directions and each element's atoms, are 2.79 for Ba, 3.01 for Mg, 6.63 for Mo and −2.54 for O. A flat surface's strongest phonon polariton, at which the permittivity is −1, lies at 673 cm⁻¹."]}, "run_times": {"this_property": ["r²SCAN DFPT Γ-point phonons, permittivity and Born charges with their ground state (10 atoms, 5×5×5 k-mesh, 6×6×6 k-mesh for the field's response in a reduced basis): 69 s on 16 vCPUs (AMD EPYC)."]}}